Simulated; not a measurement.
{"material": "amorphous Si₀.₆Hf₀.₄O₂ on 4H-SiC", "family": "amorphous insulators on GaN and silicon carbide", "design": {"channel": "4H-SiC", "host": "Si", "guest": "Hf", "share": 0.4, "nitrogen": 0}, "what": "one periodic stack of amorphous Si₀.₆Hf₀.₄O₂ and 4H-SiC(0001), with two interfaces", "formula": "Hf14C120H24O82Si141", "method": "Quenched from the melt with the learned potential PET-MAD, and partly relaxed in r²SCAN with the channel's inner planes held. The barriers use this stack's line-up, HSE06 edges for the channel, and dielectric-dependent PBE0 edges for the vibrating glass. The channel is two mirrored halves, whose backs are capped with hydrogen and face each other across a gap.", "check_against_measurements": {"summary": "Barriers for holes were compared with 18 photoemission values from three groups, mostly of simple oxides on GaN. A change of insulator within one group's values was 0.63 eV off, against 1.03 eV for predicting no change, but among the metal oxides alone it was hardly better than predicting no change. Barriers for electrons failed the same check (1.6 eV off, no better than no change), and oxynitrides, the interface's own dipole and the other properties are unchecked.", "properties": {"barrier for holes": {"bar": "missed, with an error in a change of 0.63 eV, where 0.5 was allowed and predicting no change gives 1.03", "least_change_taken_as_resolved": "0.65 eV"}}, "failed": {"barrier for electrons": "an error in a change of 1.63 eV, against a bar of 0.50 and 1.60 for predicting no change"}}, "known_limit": "Against 12 measured cases on GaN and SiC, ten of this method's conduction edges were within about 0.8 eV, as often high as low. MgO's was about 3 eV too low, and that of an oxide of Al and Ti 1.5 eV too high. So a change in the barrier for electrons between insulators was no better than predicting none.", "caveats": ["By our own rule, a cell is partly crystallised if its cations' strongest Bragg peak is over half a perfect crystal's. Glassy ones have 0.15 to 0.4 of it, and some lie between.", "The hybrid's gaps of these glasses can miss those of real films by about 2 eV either way. Silica's is 9.9 eV against a measured 8.9 (Afanas'ev and Stesmans, 2000), and MgO's barriers on GaN are 2.3 eV for holes and 0.1 for electrons, against a measured 1.2 and 2.8 (Supardan and colleagues, 2019)."], "against_photoemission": "This very pair wasn't compared. In the check's SiO₂ on 4H-SiC, the insulator's conduction edge over the channel's valence edge is 0.13 eV above one group's measured value, and the barrier for holes is 0.88 eV above one group's measured value. This design may miss by another amount.", "quench_ps": 13.8, "partly_crystallised": false, "strongest_bragg_peak_of_the_cations": 0.229, "barriers_ev": {"electrons": 1.989, "holes": 2.854}, "r2scan_gap_at_one_k_point_ev": 2.881, "largest_force_left_ev_angstrom": 0.115, "structure_from_learned_potential": {"lattice_angstrom": [[9.228, 5.328, 0.0], [-9.228, 5.328, 0.0], [0.0, 0.0, 47.666]], "sites_fractional": [["Si", 0.0038, 0.5071, 0.5742], ["Si", 0.1701, 0.8368, 0.5749], ["Si", 0.0066, 0.0109, 0.5755], ["Si", 0.1629, 0.3381, 0.5711], ["Si", 0.3294, 0.6643, 0.5732], ["Si", 0.3319, 0.1711, 0.5747], ["Si", 0.4944, 0.5047, 0.5755], ["Si", 0.6603, 0.8384, 0.5773], ["Si", 0.501, 0.0055, 0.5743], ["Si", 0.664, 0.3386, 0.5759], ["Si", 0.8354, 0.6697, 0.5763], ["Si", 0.8346, 0.1725, 0.575], ["C", 0.1677, 0.6707, 0.5605], ["C", 0.3342, 0.0059, 0.5619], ["C", 0.1687, 0.1726, 0.5603], ["C", 0.3335, 0.5028, 0.5599], ["C", 0.4964, 0.835, 0.5617], ["C", 0.4987, 0.3388, 0.5627], ["C", 0.6651, 0.6712, 0.5643], ["C", 0.8325, 0.0019, 0.5634], ["C", 0.6672, 0.1731, 0.5621], ["C", 0.8327, 0.5018, 0.5621], ["C", 0.002, 0.8389, 0.5631], ["C", 0.997, 0.3377, 0.5604], ["Si", 0.1668, 0.6673, 0.5215], ["Si", 0.3334, 0.0009, 0.5221], ["Si", 0.167, 0.1671, 0.5214], ["Si", 0.334, 0.5006, 0.5211], ["Si", 0.4995, 0.8335, 0.5221], ["Si", 0.4998, 0.3344, 0.5224], ["Si", 0.6664, 0.6677, 0.5231], ["Si", 0.8329, 0.9997, 0.5229], ["Si", 0.6671, 0.1683, 0.5223], ["Si", 0.833, 0.4998, 0.5224], ["Si", 0.0001, 0.8342, 0.5228], ["Si", 0.9987, 0.3339, 0.5214], ["C", 0.1667, 0.5, 0.509], ["C", 0.3333, 0.8333, 0.509], ["C", 0.1667, 1.0, 0.509], ["C", 0.3333, 0.3333, 0.509], ["C", 0.5, 0.6667, 0.509], ["C", 0.5, 0.1667, 0.509], ["C", 0.6667, 0.5, 0.509], ["C", 0.8333, 0.8333, 0.509], ["C", 0.6667, 1.0, 0.509], ["C", 0.8333, 0.3333, 0.509], ["C", 0.0, 0.6667, 0.509], ["C", 0.0, 0.1667, 0.509], ["Si", 0.1667, 0.5, 0.4693], ["Si", 0.3333, 0.8333, 0.4693], ["Si", 0.1667, 1.0, 0.4693], ["Si", 0.3333, 0.3333, 0.4693], ["Si", 0.5, 0.6667, 0.4693], ["Si", 0.5, 0.1667, 0.4693], ["Si", 0.6667, 0.5, 0.4693], ["Si", 0.8333, 0.8333, 0.4693], ["Si", 0.6667, 1.0, 0.4693], ["Si", 0.8333, 0.3333, 0.4693], ["Si", 0.0, 0.6667, 0.4693], ["Si", 0.0, 0.1667, 0.4693], ["C", 0.1667, 0.6667, 0.456], ["C", 0.3333, 0.0, 0.456], ["C", 0.1667, 0.1667, 0.456], ["C", 0.3333, 0.5, 0.456], ["C", 0.5, 0.8333, 0.456], ["C", 0.5, 0.3333, 0.456], ["C", 0.6667, 0.6667, 0.456], ["C", 0.8333, 0.0, 0.456], ["C", 0.6667, 0.1667, 0.456], ["C", 0.8333, 0.5, 0.456], ["C", 0.0, 0.8333, 0.456], ["C", 0.0, 0.3333, 0.456], ["Si", 0.1667, 0.6667, 0.4164], ["Si", 0.3333, 0.0, 0.4164], ["Si", 0.1667, 0.1667, 0.4164], ["Si", 0.3333, 0.5, 0.4164], ["Si", 0.5, 0.8333, 0.4164], ["Si", 0.5, 0.3333, 0.4164], ["Si", 0.6667, 0.6667, 0.4164], ["Si", 0.8333, 0.0, 0.4164], ["Si", 0.6667, 0.1667, 0.4164], ["Si", 0.8333, 0.5, 0.4164], ["Si", 0.0, 0.8333, 0.4164], ["Si", 0.0, 0.3333, 0.4164], ["C", 1.0, 0.5, 0.4034], ["C", 0.1667, 0.8333, 0.4034], ["C", 0.0, 0.0, 0.4034], ["C", 0.1667, 0.3333, 0.4034], ["C", 0.3333, 0.6667, 0.4034], ["C", 0.3333, 0.1667, 0.4034], ["C", 0.5, 0.5, 0.4034], ["C", 0.6667, 0.8333, 0.4034], ["C", 0.5, 1.0, 0.4034], ["C", 0.6667, 0.3333, 0.4034], ["C", 0.8333, 0.6667, 0.4034], ["C", 0.8333, 0.1667, 0.4034], ["Si", 1.0, 0.5, 0.3636], ["Si", 0.1667, 0.8333, 0.3636], ["Si", 0.0, 0.0, 0.3636], ["Si", 0.1667, 0.3333, 0.3636], ["Si", 0.3333, 0.6667, 0.3636], ["Si", 0.3333, 0.1667, 0.3636], ["Si", 0.5, 0.5, 0.3636], ["Si", 0.6667, 0.8333, 0.3636], ["Si", 0.5, 1.0, 0.3636], ["Si", 0.6667, 0.3333, 0.3636], ["Si", 0.8333, 0.6667, 0.3636], ["Si", 0.8333, 0.1667, 0.3636], ["C", 0.1667, 0.6667, 0.3504], ["C", 0.3333, 0.0, 0.3504], ["C", 0.1667, 0.1667, 0.3504], ["C", 0.3333, 0.5, 0.3504], ["C", 0.5, 0.8333, 0.3504], ["C", 0.5, 0.3333, 0.3504], ["C", 0.6667, 0.6667, 0.3504], ["C", 0.8333, 0.0, 0.3504], ["C", 0.6667, 0.1667, 0.3504], ["C", 0.8333, 0.5, 0.3504], ["C", 0.0, 0.8333, 0.3504], ["C", 0.0, 0.3333, 0.3504], ["H", 0.1667, 0.6667, 0.328], ["H", 0.3333, 0.0, 0.328], ["H", 0.1667, 0.1667, 0.328], ["H", 0.3333, 0.5, 0.328], ["H", 0.5, 0.8333, 0.328], ["H", 0.5, 0.3333, 0.328], ["H", 0.6667, 0.6667, 0.328], ["H", 0.8333, 0.0, 0.328], ["H", 0.6667, 0.1667, 0.328], ["H", 0.8333, 0.5, 0.328], ["H", 0.0, 0.8333, 0.328], ["H", 0.0, 0.3333, 0.328], ["Si", 0.001, 0.5014, 0.998], ["Si", 0.1639, 0.8345, 0.0007], ["Si", 0.994, 0.9986, 0.9986], ["Si", 0.1645, 0.3339, 0.0006], ["Si", 0.3307, 0.669, 0.9986], ["Si", 0.3332, 0.1662, 0.0002], ["Si", 0.4986, 0.5022, 0.0005], ["Si", 0.6636, 0.8375, 1.0], ["Si", 0.4976, 0.9996, 0.0009], ["Si", 0.6622, 0.3288, 0.0004], ["Si", 0.8253, 0.6654, 0.998], ["Si", 0.8314, 0.1691, 0.0012], ["C", 0.165, 0.6668, 0.0128], ["C", 0.3316, 1.0, 0.0138], ["C", 0.1645, 0.1649, 0.012], ["C", 0.332, 0.5027, 0.0125], ["C", 0.4961, 0.8329, 0.0128], ["C", 0.4982, 0.3348, 0.0134], ["C", 0.6645, 0.6698, 0.0129], ["C", 0.8308, 0.001, 0.0135], ["C", 0.6637, 0.1652, 0.0142], ["C", 0.8312, 0.4998, 0.0109], ["C", 0.994, 0.8314, 0.0119], ["C", 0.9988, 0.3359, 0.0132], ["Si", 0.1665, 0.6663, 0.0525], ["Si", 0.3332, 0.0, 0.0531], ["Si", 0.1661, 0.1659, 0.0524], ["Si", 0.3332, 0.5009, 0.0526], ["Si", 0.4991, 0.8331, 0.0528], ["Si", 0.4997, 0.3336, 0.0529], ["Si", 0.6669, 0.6676, 0.0527], ["Si", 0.833, 0.9999, 0.0528], ["Si", 0.666, 0.1662, 0.0533], ["Si", 0.8334, 0.5003, 0.0519], ["Si", 0.9982, 0.8327, 0.0522], ["Si", 0.9998, 0.3343, 0.0528], ["C", 0.1667, 0.5, 0.0659], ["C", 0.3333, 0.8333, 0.0659], ["C", 0.1667, 1.0, 0.0659], ["C", 0.3333, 0.3333, 0.0659], ["C", 0.5, 0.6667, 0.0659], ["C", 0.5, 0.1667, 0.0659], ["C", 0.6667, 0.5, 0.0659], ["C", 0.8333, 0.8333, 0.0659], ["C", 0.6667, 1.0, 0.0659], ["C", 0.8333, 0.3333, 0.0659], ["C", 0.0, 0.6667, 0.0659], ["C", 0.0, 0.1667, 0.0659], ["Si", 0.1667, 0.5, 0.1056], ["Si", 0.3333, 0.8333, 0.1056], ["Si", 0.1667, 1.0, 0.1056], ["Si", 0.3333, 0.3333, 0.1056], ["Si", 0.5, 0.6667, 0.1056], ["Si", 0.5, 0.1667, 0.1056], ["Si", 0.6667, 0.5, 0.1056], ["Si", 0.8333, 0.8333, 0.1056], ["Si", 0.6667, 1.0, 0.1056], ["Si", 0.8333, 0.3333, 0.1056], ["Si", 0.0, 0.6667, 0.1056], ["Si", 0.0, 0.1667, 0.1056], ["C", 0.1667, 0.6667, 0.1189], ["C", 0.3333, 0.0, 0.1189], ["C", 0.1667, 0.1667, 0.1189], ["C", 0.3333, 0.5, 0.1189], ["C", 0.5, 0.8333, 0.1189], ["C", 0.5, 0.3333, 0.1189], ["C", 0.6667, 0.6667, 0.1189], ["C", 0.8333, 0.0, 0.1189], ["C", 0.6667, 0.1667, 0.1189], ["C", 0.8333, 0.5, 0.1189], ["C", 0.0, 0.8333, 0.1189], ["C", 0.0, 0.3333, 0.1189], ["Si", 0.1667, 0.6667, 0.1585], ["Si", 0.3333, 0.0, 0.1585], ["Si", 0.1667, 0.1667, 0.1585], ["Si", 0.3333, 0.5, 0.1585], ["Si", 0.5, 0.8333, 0.1585], ["Si", 0.5, 0.3333, 0.1585], ["Si", 0.6667, 0.6667, 0.1585], ["Si", 0.8333, 0.0, 0.1585], ["Si", 0.6667, 0.1667, 0.1585], ["Si", 0.8333, 0.5, 0.1585], ["Si", 0.0, 0.8333, 0.1585], ["Si", 0.0, 0.3333, 0.1585], ["C", 1.0, 0.5, 0.1716], ["C", 0.1667, 0.8333, 0.1716], ["C", 0.0, 0.0, 0.1716], ["C", 0.1667, 0.3333, 0.1716], ["C", 0.3333, 0.6667, 0.1716], ["C", 0.3333, 0.1667, 0.1716], ["C", 0.5, 0.5, 0.1716], ["C", 0.6667, 0.8333, 0.1716], ["C", 0.5, 1.0, 0.1716], ["C", 0.6667, 0.3333, 0.1716], ["C", 0.8333, 0.6667, 0.1716], ["C", 0.8333, 0.1667, 0.1716], ["Si", 1.0, 0.5, 0.2113], ["Si", 0.1667, 0.8333, 0.2113], ["Si", 0.0, 0.0, 0.2113], ["Si", 0.1667, 0.3333, 0.2113], ["Si", 0.3333, 0.6667, 0.2113], ["Si", 0.3333, 0.1667, 0.2113], ["Si", 0.5, 0.5, 0.2113], ["Si", 0.6667, 0.8333, 0.2113], ["Si", 0.5, 1.0, 0.2113], ["Si", 0.6667, 0.3333, 0.2113], ["Si", 0.8333, 0.6667, 0.2113], ["Si", 0.8333, 0.1667, 0.2113], ["C", 0.1667, 0.6667, 0.2245], ["C", 0.3333, 0.0, 0.2245], ["C", 0.1667, 0.1667, 0.2245], ["C", 0.3333, 0.5, 0.2245], ["C", 0.5, 0.8333, 0.2245], ["C", 0.5, 0.3333, 0.2245], ["C", 0.6667, 0.6667, 0.2245], ["C", 0.8333, 0.0, 0.2245], ["C", 0.6667, 0.1667, 0.2245], ["C", 0.8333, 0.5, 0.2245], ["C", 0.0, 0.8333, 0.2245], ["C", 0.0, 0.3333, 0.2245], ["H", 0.1667, 0.6667, 0.247], ["H", 0.3333, 0.0, 0.247], ["H", 0.1667, 0.1667, 0.247], ["H", 0.3333, 0.5, 0.247], ["H", 0.5, 0.8333, 0.247], ["H", 0.5, 0.3333, 0.247], ["H", 0.6667, 0.6667, 0.247], ["H", 0.8333, 0.0, 0.247], ["H", 0.6667, 0.1667, 0.247], ["H", 0.8333, 0.5, 0.247], ["H", 0.0, 0.8333, 0.247], ["H", 0.0, 0.3333, 0.247], ["O", 0.9739, 0.1619, 0.6549], ["Si", 0.2142, 0.7407, 0.7269], ["O", 0.2052, 0.6468, 0.755], ["O", 0.311, 0.6275, 0.6078], ["O", 0.0754, 0.6187, 0.8049], ["O", 0.0651, 0.2624, 0.8139], ["O", 0.8797, 0.3248, 0.7454], ["Si", 0.4978, 0.157, 0.9527], ["O", 0.7058, 0.518, 0.6588], ["Si", 0.5605, 0.9259, 0.6309], ["O", 0.152, 0.046, 0.657], ["O", 0.7945, 0.6536, 0.9631], ["Hf", 0.5035, 0.8145, 0.9322], ["O", 0.4627, 0.3517, 0.73], ["O", 0.165, 0.3403, 0.9668], ["O", 0.902, 0.8526, 0.6896], ["O", 0.7247, 0.7651, 0.8703], ["Hf", 0.1516, 0.3585, 0.9272], ["O", 0.2774, 0.6781, 0.7015], ["Si", 0.5835, 0.6487, 0.8867], ["O", 0.3285, 0.1772, 0.6099], ["O", 0.5156, 0.5924, 0.7514], ["O", 0.8791, 0.1048, 0.7741], ["Hf", 0.4603, 0.3126, 0.8998], ["O", 0.6139, 0.6783, 0.9219], ["Si", 0.6753, 0.4597, 0.8027], ["O", 0.1111, 0.2121, 0.8625], ["O", 0.0637, 0.4144, 0.6997], ["O", 0.6292, 0.8435, 0.6112], ["O", 0.3144, 0.3427, 0.9157], ["O", 0.7845, 0.1431, 0.8177], ["Hf", 0.8426, 0.0405, 0.9414], ["O", 0.8395, 0.3241, 0.6514], ["O", 0.973, 0.9944, 0.9647], ["O", 0.67, 0.9715, 0.9162], ["O", 0.6621, 0.4599, 0.7689], ["O", 0.3377, 0.8422, 0.9171], ["O", 0.0593, 0.7167, 0.7173], ["O", 0.6877, 0.0353, 0.6514], ["O", 0.2521, 0.1347, 0.8255], ["O", 0.5322, 0.3112, 0.8138], ["Si", 0.3595, 0.3119, 0.7029], ["Hf", 0.2055, 0.7077, 0.6372], ["O", 0.8286, 0.1726, 0.9671], ["O", 0.716, 0.6147, 0.8156], ["O", 0.071, 0.9265, 0.8602], ["Si", 0.9081, 0.105, 0.8076], ["O", 0.9826, 0.1859, 0.9156], ["Hf", 0.5165, 0.3748, 0.6414], ["O", 0.1836, 0.5464, 0.9073], ["O", 0.3564, 0.1603, 0.966], ["O", 0.4982, 0.0098, 0.9653], ["O", 0.843, 0.1797, 0.6085], ["O", 0.1909, 0.8308, 0.6085], ["Hf", 0.3185, 0.4871, 0.768], ["Si", 0.367, 0.2233, 0.8008], ["O", 0.0451, 0.0516, 0.6086], ["O", 0.9321, 0.1457, 0.7142], ["Si", 0.2286, 0.5141, 0.6899], ["Si", 0.9987, 0.304, 0.7279], ["O", 0.6511, 0.3503, 0.6109], ["Hf", 0.8579, 0.7765, 0.8406], ["O", 0.5085, 0.5124, 0.966], ["O", 0.3008, 0.1181, 0.8785], ["O", 0.0177, 0.6496, 0.6594], ["O", 0.3409, 0.4568, 0.6959], ["O", 0.8072, 0.4199, 0.8083], ["O", 0.1575, 0.3523, 0.6049], ["Hf", 0.2153, 0.8787, 0.8857], ["O", 0.2492, 0.4845, 0.8563], ["Si", 0.1752, 0.1035, 0.8557], ["O", 0.4117, 0.8295, 0.6479], ["Si", 0.5954, 0.5032, 0.7423], ["O", 0.0227, 0.5287, 0.6085], ["O", 0.2494, 0.7385, 0.8645], ["O", 0.84, 0.6534, 0.6095], ["O", 0.6397, 0.2971, 0.9666], ["O", 0.2823, 0.3224, 0.6428], ["O", 0.5266, 0.4891, 0.8751], ["Hf", 0.0173, 0.0659, 0.6875], ["O", 0.6325, 0.4513, 0.9233], ["O", 0.9054, 0.9622, 0.8203], ["O", 0.3224, 0.9094, 0.7364], ["O", 0.6559, 0.8511, 0.9654], ["O", 0.3146, 0.6102, 0.7987], ["Si", 0.9544, 0.5214, 0.8283], ["O", 0.3337, 0.6848, 0.9634], ["Si", 0.1013, 0.3423, 0.8442], ["Si", 0.8422, 0.1792, 0.6432], ["O", 0.3174, 0.8643, 0.7907], ["O", 0.931, 0.6335, 0.8469], ["O", 0.3462, 0.1106, 0.776], ["O", 0.5156, 0.0121, 0.6081], ["O", 0.4893, 0.1582, 0.9196], ["Si", 0.2284, 0.69, 0.7891], ["O", 0.2049, 0.1742, 0.7076], ["O", 0.4503, 0.6912, 0.8884], ["O", 0.1638, 0.8348, 0.9667], ["O", 0.1469, 0.3611, 0.7461], ["O", 0.7232, 0.5803, 0.7196], ["Si", 0.6454, 0.5721, 0.9445], ["O", 0.0194, 0.5154, 0.9635], ["O", 0.5647, 0.0732, 0.7661], ["O", 0.0625, 0.7539, 0.9099], ["O", 0.4592, 0.4977, 0.6114], ["O", 0.3389, 0.3468, 0.7893], ["Hf", 0.1497, 0.6919, 0.9399], ["Si", 0.1818, 0.1429, 0.6305], ["Si", 0.2863, 0.4652, 0.6255], ["O", 0.993, 0.4124, 0.8461], ["Hf", 0.7637, 0.2051, 0.7782], ["O", 0.4491, 0.2889, 0.6773], ["Si", 0.3906, 0.9915, 0.7666], ["Hf", 0.8543, 0.5016, 0.6347], ["O", 0.2347, 0.529, 0.6538], ["Si", 0.2773, 0.6148, 0.8776], ["Hf", 0.8877, 0.6708, 0.6942]]}, "structure_after_r2scan": {"lattice_angstrom": [[9.228, 5.328, 0.0], [-9.228, 5.328, 0.0], [0.0, 0.0, 47.666]], "sites_fractional": [["Si", 0.0026, 0.5035, 0.5747], ["Si", 0.1697, 0.833, 0.5751], ["Si", 0.0051, 0.0066, 0.5752], ["Si", 0.1619, 0.3342, 0.5714], ["Si", 0.3289, 0.6604, 0.5733], ["Si", 0.331, 0.166, 0.5739], ["Si", 0.4941, 0.5007, 0.5752], ["Si", 0.6598, 0.8356, 0.5775], ["Si", 0.5006, 0.0022, 0.5743], ["Si", 0.6652, 0.334, 0.5751], ["Si", 0.8354, 0.6663, 0.5768], ["Si", 0.8344, 0.1688, 0.5755], ["C", 0.167, 0.6671, 0.5608], ["C", 0.3337, 0.0016, 0.5617], ["C", 0.1678, 0.1694, 0.5603], ["C", 0.3327, 0.4991, 0.5599], ["C", 0.4957, 0.8318, 0.5619], ["C", 0.4985, 0.3352, 0.5626], ["C", 0.665, 0.6685, 0.5647], ["C", 0.8319, 0.999, 0.5634], ["C", 0.6672, 0.1687, 0.5619], ["C", 0.8327, 0.4995, 0.562], ["C", 0.0015, 0.8356, 0.5632], ["C", 0.9963, 0.3345, 0.5608], ["Si", 0.1666, 0.6667, 0.5217], ["Si", 0.3332, 1.0, 0.5221], ["Si", 0.1669, 0.1667, 0.5214], ["Si", 0.3338, 0.5, 0.5211], ["Si", 0.4992, 0.8329, 0.5222], ["Si", 0.4998, 0.3339, 0.5223], ["Si", 0.6664, 0.6673, 0.5232], ["Si", 0.8327, 0.9991, 0.523], ["Si", 0.6673, 0.1675, 0.5223], ["Si", 0.8333, 0.4995, 0.5224], ["Si", 0.0001, 0.8335, 0.5229], ["Si", 0.9984, 0.3334, 0.5217], ["C", 0.1667, 0.5, 0.509], ["C", 0.3333, 0.8333, 0.509], ["C", 0.1667, 1.0, 0.509], ["C", 0.3333, 0.3333, 0.509], ["C", 0.5, 0.6667, 0.509], ["C", 0.5, 0.1667, 0.509], ["C", 0.6667, 0.5, 0.509], ["C", 0.8333, 0.8333, 0.509], ["C", 0.6667, 1.0, 0.509], ["C", 0.8333, 0.3333, 0.509], ["C", 0.0, 0.6667, 0.509], ["C", 0.0, 0.1667, 0.509], ["Si", 0.1667, 0.5, 0.4693], ["Si", 0.3333, 0.8333, 0.4693], ["Si", 0.1667, 1.0, 0.4693], ["Si", 0.3333, 0.3333, 0.4693], ["Si", 0.5, 0.6667, 0.4693], ["Si", 0.5, 0.1667, 0.4693], ["Si", 0.6667, 0.5, 0.4693], ["Si", 0.8333, 0.8333, 0.4693], ["Si", 0.6667, 1.0, 0.4693], ["Si", 0.8333, 0.3333, 0.4693], ["Si", 0.0, 0.6667, 0.4693], ["Si", 0.0, 0.1667, 0.4693], ["C", 0.1667, 0.6667, 0.456], ["C", 0.3333, 0.0, 0.456], ["C", 0.1667, 0.1667, 0.456], ["C", 0.3333, 0.5, 0.456], ["C", 0.5, 0.8333, 0.456], ["C", 0.5, 0.3333, 0.456], ["C", 0.6667, 0.6667, 0.456], ["C", 0.8333, 0.0, 0.456], ["C", 0.6667, 0.1667, 0.456], ["C", 0.8333, 0.5, 0.456], ["C", 0.0, 0.8333, 0.456], ["C", 0.0, 0.3333, 0.456], ["Si", 0.1667, 0.6667, 0.4164], ["Si", 0.3333, 0.0, 0.4164], ["Si", 0.1667, 0.1667, 0.4164], ["Si", 0.3333, 0.5, 0.4164], ["Si", 0.5, 0.8333, 0.4164], ["Si", 0.5, 0.3333, 0.4164], ["Si", 0.6667, 0.6667, 0.4164], ["Si", 0.8333, 0.0, 0.4164], ["Si", 0.6667, 0.1667, 0.4164], ["Si", 0.8333, 0.5, 0.4164], ["Si", 0.0, 0.8333, 0.4164], ["Si", 0.0, 0.3333, 0.4164], ["C", 1.0, 0.5, 0.4034], ["C", 0.1667, 0.8333, 0.4034], ["C", 0.0, 0.0, 0.4034], ["C", 0.1667, 0.3333, 0.4034], ["C", 0.3333, 0.6667, 0.4034], ["C", 0.3333, 0.1667, 0.4034], ["C", 0.5, 0.5, 0.4034], ["C", 0.6667, 0.8333, 0.4034], ["C", 0.5, 1.0, 0.4034], ["C", 0.6667, 0.3333, 0.4034], ["C", 0.8333, 0.6667, 0.4034], ["C", 0.8333, 0.1667, 0.4034], ["Si", 1.0, 0.5, 0.3636], ["Si", 0.1667, 0.8333, 0.3636], ["Si", 0.0, 0.0, 0.3636], ["Si", 0.1667, 0.3333, 0.3636], ["Si", 0.3333, 0.6667, 0.3636], ["Si", 0.3333, 0.1667, 0.3636], ["Si", 0.5, 0.5, 0.3636], ["Si", 0.6667, 0.8333, 0.3636], ["Si", 0.5, 1.0, 0.3636], ["Si", 0.6667, 0.3333, 0.3636], ["Si", 0.8333, 0.6667, 0.3636], ["Si", 0.8333, 0.1667, 0.3636], ["C", 0.1667, 0.6667, 0.3504], ["C", 0.3333, 0.0, 0.3504], ["C", 0.1667, 0.1667, 0.3504], ["C", 0.3333, 0.5, 0.3504], ["C", 0.5, 0.8333, 0.3504], ["C", 0.5, 0.3333, 0.3504], ["C", 0.6667, 0.6667, 0.3504], ["C", 0.8333, 0.0, 0.3504], ["C", 0.6667, 0.1667, 0.3504], ["C", 0.8333, 0.5, 0.3504], ["C", 0.0, 0.8333, 0.3504], ["C", 0.0, 0.3333, 0.3504], ["H", 0.1667, 0.6667, 0.328], ["H", 0.3333, 0.0, 0.328], ["H", 0.1667, 0.1667, 0.328], ["H", 0.3333, 0.5, 0.328], ["H", 0.5, 0.8333, 0.328], ["H", 0.5, 0.3333, 0.328], ["H", 0.6667, 0.6667, 0.328], ["H", 0.8333, 0.0, 0.328], ["H", 0.6667, 0.1667, 0.328], ["H", 0.8333, 0.5, 0.328], ["H", 0.0, 0.8333, 0.328], ["H", 0.0, 0.3333, 0.328], ["Si", 0.0027, 0.4998, 0.9987], ["Si", 0.1666, 0.8326, 0.0004], ["Si", 0.996, 0.9967, 0.9988], ["Si", 0.1666, 0.3322, 0.0002], ["Si", 0.3343, 0.6674, 0.9992], ["Si", 0.3357, 0.1641, 0.0003], ["Si", 0.5012, 0.4995, 0.0003], ["Si", 0.6657, 0.8344, 0.0002], ["Si", 0.4998, 0.9979, 0.0018], ["Si", 0.6646, 0.3272, 0.0013], ["Si", 0.8277, 0.6621, 0.9986], ["Si", 0.8326, 0.167, 0.0013], ["C", 0.1677, 0.6658, 0.013], ["C", 0.3324, 0.9978, 0.0141], ["C", 0.1666, 0.1637, 0.0119], ["C", 0.3342, 0.5003, 0.0124], ["C", 0.499, 0.8314, 0.0133], ["C", 0.4998, 0.3334, 0.0137], ["C", 0.6663, 0.6673, 0.013], ["C", 0.8325, 0.9992, 0.0135], ["C", 0.6662, 0.1639, 0.0148], ["C", 0.8332, 0.498, 0.0117], ["C", 0.9965, 0.8296, 0.0118], ["C", 0.0008, 0.3338, 0.0131], ["Si", 0.167, 0.6662, 0.0526], ["Si", 0.333, 0.9995, 0.0531], ["Si", 0.1665, 0.1657, 0.0522], ["Si", 0.3335, 0.5003, 0.0525], ["Si", 0.4996, 0.8328, 0.0529], ["Si", 0.4997, 0.3334, 0.053], ["Si", 0.667, 0.6671, 0.0527], ["Si", 0.8331, 0.9996, 0.0528], ["Si", 0.6666, 0.166, 0.0535], ["Si", 0.8336, 0.4998, 0.0522], ["Si", 0.9987, 0.8323, 0.0521], ["Si", 0.0002, 0.3337, 0.0527], ["C", 0.1667, 0.5, 0.0659], ["C", 0.3333, 0.8333, 0.0659], ["C", 0.1667, 1.0, 0.0659], ["C", 0.3333, 0.3333, 0.0659], ["C", 0.5, 0.6667, 0.0659], ["C", 0.5, 0.1667, 0.0659], ["C", 0.6667, 0.5, 0.0659], ["C", 0.8333, 0.8333, 0.0659], ["C", 0.6667, 1.0, 0.0659], ["C", 0.8333, 0.3333, 0.0659], ["C", 0.0, 0.6667, 0.0659], ["C", 0.0, 0.1667, 0.0659], ["Si", 0.1667, 0.5, 0.1056], ["Si", 0.3333, 0.8333, 0.1056], ["Si", 0.1667, 1.0, 0.1056], ["Si", 0.3333, 0.3333, 0.1056], ["Si", 0.5, 0.6667, 0.1056], ["Si", 0.5, 0.1667, 0.1056], ["Si", 0.6667, 0.5, 0.1056], ["Si", 0.8333, 0.8333, 0.1056], ["Si", 0.6667, 1.0, 0.1056], ["Si", 0.8333, 0.3333, 0.1056], ["Si", 0.0, 0.6667, 0.1056], ["Si", 0.0, 0.1667, 0.1056], ["C", 0.1667, 0.6667, 0.1189], ["C", 0.3333, 0.0, 0.1189], ["C", 0.1667, 0.1667, 0.1189], ["C", 0.3333, 0.5, 0.1189], ["C", 0.5, 0.8333, 0.1189], ["C", 0.5, 0.3333, 0.1189], ["C", 0.6667, 0.6667, 0.1189], ["C", 0.8333, 0.0, 0.1189], ["C", 0.6667, 0.1667, 0.1189], ["C", 0.8333, 0.5, 0.1189], ["C", 0.0, 0.8333, 0.1189], ["C", 0.0, 0.3333, 0.1189], ["Si", 0.1667, 0.6667, 0.1585], ["Si", 0.3333, 0.0, 0.1585], ["Si", 0.1667, 0.1667, 0.1585], ["Si", 0.3333, 0.5, 0.1585], ["Si", 0.5, 0.8333, 0.1585], ["Si", 0.5, 0.3333, 0.1585], ["Si", 0.6667, 0.6667, 0.1585], ["Si", 0.8333, 0.0, 0.1585], ["Si", 0.6667, 0.1667, 0.1585], ["Si", 0.8333, 0.5, 0.1585], ["Si", 0.0, 0.8333, 0.1585], ["Si", 0.0, 0.3333, 0.1585], ["C", 1.0, 0.5, 0.1716], ["C", 0.1667, 0.8333, 0.1716], ["C", 0.0, 0.0, 0.1716], ["C", 0.1667, 0.3333, 0.1716], ["C", 0.3333, 0.6667, 0.1716], ["C", 0.3333, 0.1667, 0.1716], ["C", 0.5, 0.5, 0.1716], ["C", 0.6667, 0.8333, 0.1716], ["C", 0.5, 1.0, 0.1716], ["C", 0.6667, 0.3333, 0.1716], ["C", 0.8333, 0.6667, 0.1716], ["C", 0.8333, 0.1667, 0.1716], ["Si", 1.0, 0.5, 0.2113], ["Si", 0.1667, 0.8333, 0.2113], ["Si", 0.0, 0.0, 0.2113], ["Si", 0.1667, 0.3333, 0.2113], ["Si", 0.3333, 0.6667, 0.2113], ["Si", 0.3333, 0.1667, 0.2113], ["Si", 0.5, 0.5, 0.2113], ["Si", 0.6667, 0.8333, 0.2113], ["Si", 0.5, 1.0, 0.2113], ["Si", 0.6667, 0.3333, 0.2113], ["Si", 0.8333, 0.6667, 0.2113], ["Si", 0.8333, 0.1667, 0.2113], ["C", 0.1667, 0.6667, 0.2245], ["C", 0.3333, 0.0, 0.2245], ["C", 0.1667, 0.1667, 0.2245], ["C", 0.3333, 0.5, 0.2245], ["C", 0.5, 0.8333, 0.2245], ["C", 0.5, 0.3333, 0.2245], ["C", 0.6667, 0.6667, 0.2245], ["C", 0.8333, 0.0, 0.2245], ["C", 0.6667, 0.1667, 0.2245], ["C", 0.8333, 0.5, 0.2245], ["C", 0.0, 0.8333, 0.2245], ["C", 0.0, 0.3333, 0.2245], ["H", 0.1667, 0.6667, 0.247], ["H", 0.3333, 0.0, 0.247], ["H", 0.1667, 0.1667, 0.247], ["H", 0.3333, 0.5, 0.247], ["H", 0.5, 0.8333, 0.247], ["H", 0.5, 0.3333, 0.247], ["H", 0.6667, 0.6667, 0.247], ["H", 0.8333, 0.0, 0.247], ["H", 0.6667, 0.1667, 0.247], ["H", 0.8333, 0.5, 0.247], ["H", 0.0, 0.8333, 0.247], ["H", 0.0, 0.3333, 0.247], ["O", 0.9662, 0.1454, 0.6563], ["Si", 0.2621, 0.7257, 0.7292], ["O", 0.2514, 0.6288, 0.757], ["O", 0.3093, 0.6199, 0.6078], ["O", 0.1116, 0.5956, 0.8058], ["O", 0.0963, 0.2382, 0.814], ["O", 0.9241, 0.3243, 0.7483], ["Si", 0.5048, 0.1533, 0.9539], ["O", 0.6835, 0.4955, 0.6559], ["Si", 0.5581, 0.9224, 0.6308], ["O", 0.1503, 0.0306, 0.6559], ["O", 0.799, 0.644, 0.9638], ["Hf", 0.5147, 0.7928, 0.9314], ["O", 0.4939, 0.327, 0.726], ["O", 0.1706, 0.3384, 0.9663], ["O", 0.9376, 0.8473, 0.6966], ["O", 0.7507, 0.7434, 0.8694], ["Hf", 0.1712, 0.3382, 0.9263], ["O", 0.3213, 0.6644, 0.7037], ["Si", 0.6059, 0.633, 0.8859], ["O", 0.326, 0.1652, 0.6092], ["O", 0.5507, 0.5635, 0.751], ["O", 0.9113, 0.0879, 0.7739], ["Hf", 0.4791, 0.2931, 0.8986], ["O", 0.6319, 0.6668, 0.9211], ["Si", 0.702, 0.4321, 0.8019], ["O", 0.1263, 0.1803, 0.863], ["O", 0.0997, 0.4058, 0.7012], ["O", 0.6283, 0.841, 0.6114], ["O", 0.3279, 0.3096, 0.9159], ["O", 0.8189, 0.1226, 0.8183], ["Hf", 0.8464, 0.0373, 0.9417], ["O", 0.8456, 0.3217, 0.6521], ["O", 0.9763, 0.992, 0.9649], ["O", 0.6744, 0.957, 0.9162], ["O", 0.6784, 0.4148, 0.7683], ["O", 0.3534, 0.8269, 0.9165], ["O", 0.1071, 0.7068, 0.7211], ["O", 0.6821, 0.0334, 0.6517], ["O", 0.2803, 0.1176, 0.8262], ["O", 0.5622, 0.2885, 0.8155], ["Si", 0.3798, 0.2888, 0.7006], ["Hf", 0.2037, 0.6966, 0.6362], ["O", 0.8292, 0.1675, 0.9671], ["O", 0.744, 0.5893, 0.8137], ["O", 0.0917, 0.9, 0.8587], ["Si", 0.9384, 0.0818, 0.8071], ["O", 0.9909, 0.1766, 0.9157], ["Hf", 0.5063, 0.3461, 0.6387], ["O", 0.2128, 0.5299, 0.9079], ["O", 0.3624, 0.1579, 0.9663], ["O", 0.5026, 0.0083, 0.967], ["O", 0.8431, 0.1736, 0.6091], ["O", 0.1904, 0.8245, 0.6089], ["Hf", 0.3557, 0.469, 0.7684], ["Si", 0.398, 0.2016, 0.8018], ["O", 0.0411, 0.0439, 0.6085], ["O", 0.9541, 0.1372, 0.716], ["Si", 0.2622, 0.5031, 0.6898], ["Si", 0.0346, 0.2963, 0.7294], ["O", 0.6556, 0.3394, 0.61], ["Hf", 0.8816, 0.7512, 0.8394], ["O", 0.5143, 0.5077, 0.9656], ["O", 0.3191, 0.0911, 0.8787], ["O", 0.0198, 0.64, 0.6611], ["O", 0.3724, 0.4409, 0.6939], ["O", 0.8386, 0.3978, 0.8075], ["O", 0.1574, 0.3464, 0.6053], ["Hf", 0.2352, 0.8523, 0.8847], ["O", 0.2691, 0.4536, 0.8578], ["Si", 0.196, 0.077, 0.8556], ["O", 0.4079, 0.8224, 0.6474], ["Si", 0.6249, 0.4703, 0.7409], ["O", 0.0193, 0.5229, 0.6092], ["O", 0.2652, 0.7083, 0.8635], ["O", 0.8426, 0.6494, 0.61], ["O", 0.6439, 0.2963, 0.9676], ["O", 0.2782, 0.3069, 0.6426], ["O", 0.5454, 0.4723, 0.8746], ["Hf", 0.0305, 0.056, 0.688], ["O", 0.641, 0.4373, 0.9238], ["O", 0.9312, 0.9355, 0.8189], ["O", 0.3692, 0.8924, 0.7388], ["O", 0.6603, 0.8436, 0.9655], ["O", 0.3524, 0.5858, 0.8009], ["Si", 0.9842, 0.4987, 0.8281], ["O", 0.3416, 0.6808, 0.9639], ["Si", 0.1232, 0.3137, 0.8445], ["Si", 0.8417, 0.1729, 0.6438], ["O", 0.3587, 0.8423, 0.7932], ["O", 0.9552, 0.6081, 0.8464], ["O", 0.3776, 0.0838, 0.7782], ["O", 0.513, 0.009, 0.6082], ["O", 0.506, 0.148, 0.9208], ["Si", 0.2685, 0.6679, 0.7913], ["O", 0.2207, 0.1614, 0.7071], ["O", 0.4731, 0.6754, 0.8867], ["O", 0.1703, 0.8295, 0.9663], ["O", 0.1837, 0.3448, 0.7467], ["O", 0.7638, 0.5513, 0.7207], ["Si", 0.6533, 0.5583, 0.9446], ["O", 0.022, 0.5144, 0.9644], ["O", 0.6031, 0.0571, 0.7691], ["O", 0.0792, 0.7338, 0.9086], ["O", 0.4563, 0.487, 0.6111], ["O", 0.3737, 0.3242, 0.7885], ["Hf", 0.162, 0.6834, 0.9412], ["Si", 0.1788, 0.1303, 0.6298], ["Si", 0.2903, 0.4562, 0.6253], ["O", 0.0168, 0.3862, 0.846], ["Hf", 0.8022, 0.194, 0.7794], ["O", 0.4477, 0.2473, 0.6738], ["Si", 0.43, 0.971, 0.7693], ["Hf", 0.8469, 0.496, 0.636], ["O", 0.2541, 0.5242, 0.6545], ["Si", 0.2985, 0.5904, 0.8773], ["Hf", 0.9389, 0.6724, 0.6993]]}, "definitions": "The barrier for holes is the channel's valence edge less the insulator's, and that for electrons is the insulator's conduction edge less the channel's. By our own rule, the glass's valence edge passes over one filled level for every 20 anions, which in oxides usually puts it 0.2 to 0.7 eV under the highest, and with nitrogen can put it further. Its conduction edge passes over up to as many empty levels that are spread over fewer than ten atoms.", "run_times": ["r²SCAN and HSE06 on the channel's crystal (8 atoms): 8 s on 16 vCPUs (Intel Xeon).", "melt, quench and vibrations of the glass with PET-MAD, 6 runs (105 atoms): 2,410 to 2,754 s each on 4 vCPUs (AMD EPYC).", "r²SCAN relaxation of the glass in the DFT code, 6 runs (105 atoms): 123 to 707 s each on 16 vCPUs (AMD EPYC, Intel Xeon).", "levels of the glass in the DFT code, once with HSE06 and twice with dielectric-dependent PBE0, 6 runs (105 atoms): 325 to 522 s each on 16 vCPUs (AMD EPYC).", "melt and quench of the insulator on the channel with PET-MAD, 10 runs (285 atoms): 1,143 to 1,670 s each on 16 vCPUs (AMD EPYC).", "r²SCAN relaxation of the stack in the DFT code, 10 runs (381 atoms): 181 to 527 s each on 16 vCPUs (AMD EPYC, Intel Xeon)."]}